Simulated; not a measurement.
{"formula": "GaAlSbAs", "space_group": "R3m", "property": "electronic permittivity and Born charges", "method": {"name": "HSE06 perturbation theory, with the ions held, on the structure from r²SCAN+rVV10", "program": "dft", "known_error": "In our tests of HSE06 on 19 crystals without moments, the electronic permittivity was typically 2% from the measured one, and at worst 35% too low."}, "notes": ["HSE06, or a U, can also open a gap in a crystal that is really a metal, and an insulator's response then doesn't apply to it.", "The structure's stability wasn't tested in HSE06."], "caution": "Some of these results are doubtful; see the notes after them.", "structure": {"cell": {"a": 4.178, "c": 20.489}, "sites": [["Ga", "3a", 0, 0, 0], ["Al", "3a", 0, 0, 0.4901], ["Sb", "3a", 0, 0, 0.8712], ["As", "3a", 0, 0, 0.3704]], "relaxed_in": "r²SCAN+rVV10", "starting_structure": "a calculated one from the Alexandria database"}, "values": {"electronic_permittivity": null, "refractive_index": null, "principal_refractive_indices": null, "birefringence": null, "reflectance_below_the_gap": null, "electronic_polarisability_Å3_per_formula_unit": null, "electronic_permittivity_tensor": null, "born_charges_e": null}, "ground_state": {"method": "r²SCAN+rVV10", "program": "dft", "energy_above_hull_meV_per_atom": 104, "magnetic_order": "none"}, "notes_on_the_results": {"notes": ["The numbers that follow are only as calculated, and are too unsure to count as results. In HSE06 the least direct gap is under our limit of 0.3 eV, below which the response to a field may not be converged.", "Electronic permittivity ε∞, with the ions held: 11.78 in the plane of a and b and 11.48 along c, with a mean of 11.68. Well below the gap and above the vibrations, the mean gives a refractive index of 3.418, and the birefringence is 0.044, with the lower index for a field along c.", "Born charges in e, as means over directions: Ga +2.35, Al +1.75, Sb −1.79 (principal values −2.04, −1.67 and −1.67), As −2.31 (principal values −2.43, −2.43 and −2.07).", "The crystal has no gap in r²SCAN+rVV10, and a separate run found one of 0.22 eV in HSE06. Band gap in HSE06, with spin–orbit coupling: none, or under 0.05 eV, against 0.22 eV without it.", "Where the gap without exact exchange is narrow or closed, as it is here, HSE06's electronic permittivity can be far off.", "The remaining notes are on the crystal's structure and ground state.", "The ground state's bands, in r²SCAN+rVV10, touch or overlap only slightly, and that functional can close a real gap."]}, "run_times": {"this_property": ["HSE06 single point (4 atoms, 108 k-points): 13 s on 16 vCPUs (AMD EPYC).", "HSE06 DFPT permittivity and Born charges with their ground state (4 atoms, 108 k-points, 2,048-point non-uniform k-mesh for the field's response in a reduced basis, 3×3×3 k-mesh for the exact exchange in that response): 7.4 min on 32 vCPUs (AMD EPYC).", "Together these used 4.0 vCPU-hours."]}}